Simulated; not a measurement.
{"formula": "CuSeO3", "space_group": "P2_1/m", "property": "refractive index and optical absorption", "method": {"name": "r²SCAN+rVV10 by independent particles, moved to HSE06's gap, without excitons, local fields, phonons or spin–orbit coupling", "program": "dft", "known_error": "We have no test on magnets, and in our tests on 54 other crystals with direct gaps over 1.2 eV, it missed the refractive index measured below the gap by 3% on average."}, "notes": ["The onsets share the error of HSE06's gap. In our tests on nine magnetic oxides of copper, HSE06's gap was always wider than the measured one, by 1.4 eV on average.", "The remaining notes are on the crystal's structure and ground state.", "r²SCAN binds monovalent Cu in oxides too weakly against divalent Cu and the metal, by about 0.1 eV for each Cu atom in our test against measurement. So it makes Cu₂O unstable against CuO and Cu, though the real one is stable.", "Without a U, the gap in r²SCAN+rVV10 of a compound with moments on an open d shell can be several times too narrow.", "r²SCAN+rVV10 can choose the wrong magnetic order, or give one to a crystal that really has none."], "caution": "Some of these results are doubtful; see the notes after them.", "structure": {"cell": {"a": 3.61, "b": 6.037, "c": 6.419, "beta": 101.24}, "sites": [["Cu", "2a", 0, 0, 0], ["Se", "2e", 0.4074, 0.25, 0.6776], ["O", "2e", 0.3125, 0.25, 0.9426], ["O", "4f", 0.2999, 0.5274, 0.2816]], "relaxed_in": "r²SCAN+rVV10", "starting_structure": "a calculated one from the Alexandria database"}, "values": {"refractive_index_at_long_wavelengths": 1.94, "electronic_permittivity": 3.77, "refractive_index_at_589_nm": 1.99, "refractive_index_at_589_nm_by_polarisation": {"nearly perpendicular to the bc plane": 1.96, "at 5° from c": 1.97, "along b": 2.05}, "birefringence_at_long_wavelengths": 0.079, "birefringence_at_589_nm": 0.081, "abbe_number": 23, "onset_of_direct_absorption_at_1_per_μm_eV": 3.82, "onset_above_band_gap_eV": 0.51, "onset_of_direct_absorption_at_10_per_μm_eV": 3.88, "direct_absorption_at_589_nm_per_μm": 0, "efficiency_of_an_ideal_solar_cell_0.5_μm_thick_by_direct_absorption_percent": 0.4}, "ground_state": {"method": "r²SCAN+rVV10", "program": "dft", "energy_above_hull_meV_per_atom": 34, "magnetic_order": "antiferromagnetic"}, "notes_on_the_results": {"notes": ["Every transition is moved up by 2.16 eV, which makes the least direct gap 3.56 eV, as in HSE06. The band gap in HSE06 is 3.31 eV, and without phonons nothing is absorbed between the two.", "The transition across r²SCAN+rVV10's least direct gap is weak: its Kane energy 2|p|²/m is 0.01 eV, as a mean over polarisations. No transition at that point up to 3.0 eV higher has a mean Kane energy of 1 eV.", "Some polarisation reaches 1 per μm at 3.81 eV, and at 3.89 eV all of them do, a spread of 0.09 eV. The first polarisation lies nearly perpendicular to the ab plane and the last at 13° from a, 80° apart.", "Up to 11 eV, the mean ε₂, smoothed by 0.1 eV, has 5 peaks, of which the lowest in energy and the most prominent are 1.2 at 4.0 eV, 3.3 at 5.0 eV, 2.1 at 6.1 eV and 4.4 at 8.4 eV.", "The shift exceeds the gap that it corrects, so the strength of the absorption near the edge is uncertain. Where that absorption is strong, the index is uncertain too, even at long wavelengths. In a magnet one shift for all transitions is crude, and those within an ion's own shell, which colour many such crystals, are missing. Local fields would lower the index and the absorption most for light polarised perpendicular to its layers. In our tests on four layered semiconductors, that index less the one within the layers was 0.2 to 0.6 too high, so a large birefringence may be half the real one, and a small one many times too small or of the wrong sign.", "The remaining notes are on the crystal's structure and ground state.", "The crystal lies 34 meV per atom above another structure of this formula, one from the Materials Project in space group Pbca."]}, "run_times": {"this_property": ["HSE06 single point with band energies (20 atoms, 30 k-points, bands at 7 k-points, spin-polarised): 34 s on 16 vCPUs (AMD EPYC).", "r²SCAN+rVV10 single point with independent-particle optics (20 atoms, 150 k-points, 166 bands, k·p interpolation between the k-points, spin-polarised): 1.9 min on 16 vCPUs (Intel Xeon).", "r²SCAN+rVV10 single point with independent-particle optics (20 atoms, 150 k-points, 1 k-point for the optics, 26 empty bands, spin-polarised): 44 s on 16 vCPUs (AMD EPYC).", "Together these used 52 vCPU-minutes."]}}